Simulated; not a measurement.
{"formula": "InIrF6", "space_group": "C2/m", "property": "lattice thermal conductivity", "of": {"temperature_K": 300}, "method": {"name": "the phonons' Boltzmann equation with three-phonon, four-phonon and isotope scattering, and wave-like tunnelling between branches, on forces from r²SCAN+rVV10", "program": "The DFT code, phono3py 4.13 and FourPhonon 1.3, with our own scripts for the force constants", "known_error": "In our tests near 300 K, some in PBEsol, crystals that were too anharmonic for this method or had imaginary modes came out at 0.3 to 4 times the measured value."}, "notes": ["The crystal is taken as perfectly ordered, and any mixing of its elements on one kind of site, as in a solid solution, would usually lower the conductivity, and greatly if their masses differ widely.", "An element's sites are numbered in the order in which the structure lists them.", "Wavevectors q are in the reciprocal axes of the conventional cell. After ≡ comes the shortest equivalent one.", "The values leave out spin–orbit coupling.", "The remaining notes are on the crystal's structure and ground state.", "In our tests on compounds of Rh, Ir, Pd, Pt or Au with oxygen or a halogen, the gap in r²SCAN+rVV10 was typically 30 to 50% narrower than HSE06's, which may itself be too wide.", "With spin–orbit coupling a gap in r²SCAN+rVV10 is usually too narrow, so it needn't be nearer the real one than the gap without."], "caution": "Some of these results are doubtful; see the notes after them.", "structure": {"cell": {"a": 5.175, "b": 8.023, "c": 5.163, "beta": 102.35}, "sites": [["In", "2a", 0, 0, 0], ["Ir", "2d", 0, 0.5, 0.5], ["F", "4i", 0.2193, 0, 0.7115], ["F", "8j", 0.2213, 0.3426, 0.7598]], "relaxed_in": "r²SCAN+rVV10", "starting_structure": "a calculated one from the Alexandria database"}, "values": {"conductivity_W_per_m_K": null}, "ground_state": {"method": "r²SCAN+rVV10", "program": "dft", "energy_above_hull_meV_per_atom": 77, "magnetic_order": "none"}, "notes_on_the_results": {"notes": ["The conductivity isn't settled, since at 300 K the calculated widths of its phonons are on average 8.9% of their frequencies, and we trust this perturbation theory only up to 8%. Without four-phonon scattering, whose calculated rates are unsure once they are so high, the mean width would be 5.9%. The fitted force constants give no imaginary phonon.", "The solution itself came to 2.16 W/(m K), as a mean over directions. That and the figures below may be far off, and count as no values. In our tests, crystals that were too anharmonic mostly came out at 0.4 to 0.9 times their measured conductivities, but CuI at 4 times. The force constants were fitted to the forces in 178 randomly displaced supercells, with Born charges found by perturbation theory with r²SCAN.", "By direction, the solution came to 2.92 W/(m K) along a, 0.82 along b and 2.49 along c, and its principal values are 0.82, 2.18 and 3.49. The lowest lies along b. Across weak bonds the value is the least sure: in three layered crystals, other random supercells moved it by 11 to 24%, and the ratio of the best direction to the worst by up to 37%.", "The heat capacity is 2.61 MJ/(m³ K). In displacements as large as classical thermal motion's, the cubic forces are 18% of the harmonic ones. The strongest bonds set that figure, which says little of a loosely held atom. Over all the modes, most of which carry little heat, the phonons' widths are on average 8.9% of their frequencies, and would be 5.9% without four-phonon scattering. Four-phonon collisions make 30% of the scattering of those that carry the heat.", "Half of the heat is carried by phonons below 55 cm⁻¹, and nine tenths below 199, in a spectrum that reaches 682 and whose widest gap runs from 532 to 575. Half is carried by free paths of over 5.9 nm, in modes that hold 2.2% of the heat capacity. Half is carried by phonons that are faster than 3.0 km/s, and half by those that live longer than 2.0 ps. These medians follow whichever modes still carry the heat, so more scattering can raise them. Those figures are of the mean over directions. In the worst one, half of the heat is carried by modes that hold 0.43% of the heat capacity, and the carriers' velocities have a median component that way of 1.7 km/s, and their lifetimes a median of 3.7 ps. In the best, those are 1.0%, 3.1 km/s and 2.0 ps.", "By frequency, in steps of 50 cm⁻¹ from zero, the shares of the heat are 47, 25, 11, 6, 2, 1, 1, 1 and 1%, with 5% above 450. By branch, counted from the lowest at each wavevector, the first 6 carry 21, 20, 26, 6, 3 and 6%, and the other 18 together 17%.", "These are the 8 modes with the largest shares of the heat on this mesh of 1,134 wavevectors, each with its number of equivalent wavevectors, its frequency, speed and lifetime, and their joint share: branch 3 at q = (1/9, 1/7, 0), ×4, 36 cm⁻¹, 4.8 km/s, 12 ps, 3.5%; branch 3 at q = (1/9, 0, 0), ×2, 35 cm⁻¹, 4.8 km/s, 13 ps, 2.4%; branch 3 at q = (0, 1/7, 1/9), ×4, 37 cm⁻¹, 4.8 km/s, 7.7 ps, 2.3%; branch 3 at q = (0, 0, 1/9), ×2, 36 cm⁻¹, 5.0 km/s, 11 ps, 2.2%; branch 2 at q = (0, 1/7, 1/9), ×4, 27 cm⁻¹, 4.2 km/s, 5.8 ps, 1.3%; branch 3 at q = (1/9, 2/7, 0), ×4, 40 cm⁻¹, 4.0 km/s, 6.4 ps, 1.0%; branch 3 at q = (1/9, 1/7, 1/9), ×4, 64 cm⁻¹, 5.0 km/s, 3.8 ps, 1.0%; branch 2 at q = (1/9, 1/7, −1/9), ×4, 18 cm⁻¹, 2.5 km/s, 11 ps, 0.9%. The modes nearest Γ also stand for the longer waves that the mesh misses, so their shares, and those of the lowest frequencies, depend on the mesh. The four-phonon rates are sampled at random, so the lifetime and share of a mode that is scattered mostly that way can be far off.", "It would be 42% higher without four-phonon scattering, the same with one isotope of each element, and 1% lower by relaxation times, which treat every collision as resisting the flow. Tunnelling between modes gives 18% of it, or 0.38 W/(m K), which is left out of the shares of the heat above. Our own correction for the longest sound waves, which phono3py's mesh samples poorly, gives 7% of the conductivity. In grains of 100 nm, whose walls scatter every phonon, it is 1.96 W/(m K), or 91% as much. That includes 0.38 W/(m K) of tunnelling, which was calculated again with the walls' scattering added to the modes' widths. Of the heat in those grains, tunnelling aside, half is carried below 65 cm⁻¹ and nine tenths below 218, and the lowest three branches carry 64%. With tunnelling, the conductivity within such a grain is 2.66 W/(m K) along a, 0.72 along b and 2.28 along c. Tunnelling isn't calculated again for the mean values without four-phonon scattering and with one isotope of each element, but is held at 0.38 W/(m K).", "By the fitted force constants, the lowest optical mode at Γ is 91 cm⁻¹, moving the atoms mostly along b, with 62% of its kinetic energy on In, 26% on Ir and 12% on F; and the lowest mode of the waves that double the cell, at the zone-boundary point q = (1, 0, 0) ≡ (0, 1, 0), is 19 cm⁻¹, with 46% of its kinetic energy on Ir, 30% on In and 24% on F (15% on F2). Under 40 cm⁻¹ the fit can be off by tens of cm⁻¹, and can hide a weak instability. A mode can be low because its atoms are heavy, so these shares needn't show which atom is held most loosely.", "At 300 K its phonons are strongly damped. Heat then also shifts their frequencies, which is left out, and can change the value by a third or more.", "In its harmonic spectrum, by frozen waves, a mode at Γ or on the zone's boundary is too soft, beside the calculation's noise, to be sure of its frequency or that it's real."]}, "run_times": {"this_property": ["Drawing of randomly displaced supercells: 2 s on 4 vCPUs (AMD EPYC).", "r²SCAN+rVV10 single point, 36 runs: from 5 s to 21 s (both of those: 40 atoms, 9 k-points) on 16 vCPUs, summing to 6.2 min.", "r²SCAN+rVV10 single point, 146 runs: from 10 s (24 atoms, 12 k-points) to 40 s (40 atoms, 2×2×2 k-mesh) on 4 vCPUs (Intel Xeon), summing to 50 min.", "r²SCAN DFPT permittivity and Born charges with their ground state (8 atoms, 160 k-points, further k-points of its own for the field's response): 17 s on 16 vCPUs (Intel Xeon).", "phono3py and FourPhonon, phonon Boltzmann transport with three-phonon scattering and randomly sampled four-phonon processes, after a fit of force constants to given forces (8 atoms, 1,134 three-phonon q-points): 6.1 min on 16 vCPUs (AMD EPYC).", "Together these used 6.7 vCPU-hours."]}}